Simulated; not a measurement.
{"formula": "ScAsO4", "space_group": "Cmcm", "property": "band gap under pressure", "method": {"name": "r²SCAN, from cells of slightly less and more volume with the shape and atoms relaxed, at 0 K", "program": "dft", "known_error": "In our tests of r²SCAN on nine mostly stiff crystals without moments, the gap's dE/d ln V was on average 1.0 eV from the measured one and its dE/dP 7 meV per GPa, though a soft crystal's error per GPa can be many times that."}, "notes": ["The remaining notes are on the crystal's structure and ground state.", "The gap in r²SCAN is typically 20 to 30% too narrow, by our tests."], "caution": "Some of these results are doubtful; see the notes after them.", "values": {"gap_slope_with_pressure_meV_per_GPa": 7.2, "gap_slope_with_log_volume_eV": -0.58, "least_direct_gap_slope_with_log_volume_eV": -0.13, "hydrostatic_bulk_modulus_GPa": 79.8}, "structure": {"cell": {"a": 5.533, "b": 8.27, "c": 6.686}, "sites": [["Sc", "4a", 0, 0, 0], ["As", "4c", 0, 0.3527, 0.25], ["O", "8f", 0, 0.2437, 0.0415], ["O", "8g", 0.248, 0.9737, 0.25]], "relaxed_in": "r²SCAN", "starting_structure": "a calculated one from the Alexandria database"}, "ground_state": {"method": "r²SCAN", "program": "dft", "energy_above_hull_meV_per_atom": 38, "band_gap_eV": 3.62, "magnetic_order": "none"}, "notes_on_the_results": {"notes": ["With 2% less and more volume (steps of 0.02 in ln V), and the shape and atoms relaxed, the pressure changes by +1.62 and −1.57 GPa, which is a bulk modulus of 79.8 GPa. Each 1% of volume changes a by 0.06%, b by 0.59% and c by 0.35%.", "The r²SCAN gap changes by +12 meV when squeezed and by −12 meV when stretched, so dE/d ln V is −0.58 eV and dE/dP is 7.2 meV per GPa.", "The least direct gap changes by +3 meV when squeezed and by −2 meV when stretched, so its dE/d ln V is −0.13 eV and its dE/dP is 1.6 meV per GPa.", "A slope of under 1 eV in the volume is within the method's error, so even its sign is unsure.", "The remaining notes are on the crystal's structure and ground state.", "The crystal lies 38 meV per atom above another structure of this formula, one from the Materials Project in space group I4_1/amd."]}, "run_times": {"this_property": ["r²SCAN relaxation in a fixed cell, 8 runs (12 atoms, 240 k-points): from 8 s (2 steps) to 15 s (5 steps) on 16 vCPUs, summing to 91 s.", "r²SCAN single point with band energies, 3 runs (12 atoms, 60 k-points, bands at 54 k-points): 12 s each on 4 vCPUs (Intel Xeon), summing to 36 s.", "Together these used 27 vCPU-minutes."]}}